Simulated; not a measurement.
{"formula": "K2PtCl6", "space_group": "Fm-3m", "property": "point defect", "of": {"defect": "Na on K's site"}, "method": {"name": "HSE06 supercell at one k-point, with the atoms held where r²SCAN+rVV10 left them after a search in PBEsol, and corrected for its size", "program": "VASP 6.6.1, with our DFT code for the band gap and the permittivities, and pydefect 0.10.1 for the correction"}, "notes": ["Charges from +2 to −2 were calculated, in a supercell of 54 atoms whose images lie 11.8 Å apart. There, at one mean-value k-point, away from Γ, VASP relaxed 16 defect structures with PBEsol, and then, with r²SCAN+rVV10, the best at each charge that the defect held. A relaxation stops, often at its first step in the second functional, once it is predicted to gain under 4 meV more in the first or 8 meV in the second, and that gain is counted. One that runs out of steps may have up to 50 meV left. The size correction (after Kumagai and Oba) uses a static permittivity of 6.7.", "An electron that might trap itself beside it wasn't sought.", "The remaining notes are on the crystal's structure and ground state.", "In our tests on compounds of Rh, Ir, Pd, Pt or Au with oxygen or a halogen, the gap in r²SCAN+rVV10 was typically 30 to 50% narrower than HSE06's, which may itself be too wide.", "With spin–orbit coupling a gap in r²SCAN+rVV10 is usually too narrow, so it needn't be nearer the real one than the gap without."], "caution": "Some of these results are doubtful; see the notes after them.", "values": {"stable_charges": null, "transition_levels": null}, "structure": {"cell": {"a": 9.661}, "sites": [["K", "8c", 0.25, 0.25, 0.25], ["Pt", "4a", 0, 0, 0], ["Cl", "24e", 0.2407, 0, 0]], "relaxed_in": "r²SCAN+rVV10", "starting_structure": "a measured one from the Crystallography Open Database"}, "ground_state": {"method": "r²SCAN+rVV10", "program": "our DFT code", "energy_above_hull_meV_per_atom": 0, "magnetic_order": "none"}, "notes_on_the_results": {"notes": ["VASP then ran HSE06 on two of the defect's structures and on the perfect cell, with the atoms held. Those are the states that were stable in r²SCAN or might become so, and the hybrid hasn't tested any other charge. The valence-band top is the perfect cell's highest level, moved by r²SCAN's step from its k-point to the true top, and the gap of 3.1 eV is HSE06's by our DFT code. These values leave out spin–orbit coupling, which narrows the ground state's gap by 0.13 eV.", "Its levels in HSE06 aren't settled, since the study in r²SCAN, with self-interaction taken out, traps a hole on it, and the hybrid binds it less than that study does, and by under 0.6 eV if at all, on a structure from that study.", "Counting from the valence-band top, the study from r²SCAN+rVV10's energies, in the same gap, has (+1/0) at 0.33 eV. That study's energy at a charge of +1 isn't plain r²SCAN's, whose self-interaction tends to spread a carrier. The trapped hole's energy is taken from its orbital, as calculated in the same structure without that carrier. Not all of that study's levels are settled.", "These further numbers aren't settled. By HSE06's own states, at +1 and 0, (+1/0) lies 0.08 eV inside the valence band, and the charge is 0 throughout the gap.", "The remaining notes are on the crystal's structure and ground state.", "An estimate puts this formula's other structure higher. It rests on a stored DFT result in our DFT code's r²SCAN, shifted by a fit to the scale of our DFT code's r²SCAN+rVV10. Only the shift depends on a structure that a learned potential relaxed."], "on_the_method": {"known_error": "This sort of defect wasn't checked systematically, but donors' levels deeper than 0.1 eV were 0.3 eV from measured ones on average, and anion vacancies' 0.5 eV."}}, "run_times": {"this_property": ["Our DFT code, r²SCAN single point, 2 runs (9 atoms): 4 s (4×4×4 k-mesh) and 6 s (6×6×6 k-mesh) on 4 vCPUs (AMD EPYC).", "Our DFT code, r²SCAN single point with band energies, 2 runs (9 atoms, 4×4×4 k-mesh): 5 s (bands at 20 k-points) and 6 s (bands at 3 k-points) on 4 vCPUs (AMD EPYC).", "Our DFT code, HSE06 single point (9 atoms, 4×4×4 k-mesh): 14 s on 16 vCPUs (Intel Xeon).", "Our DFT code, r²SCAN single point with band energies (9 atoms, 5×5×5 k-mesh, bands at 4 k-points): 5 s on 4 vCPUs (Intel Xeon).", "Our DFT code, r²SCAN DFPT Γ-point phonons, permittivity and Born charges with their ground state (9 atoms, 4×4×4 k-mesh, further k-points of its own for the field's response): 19 s on 16 vCPUs (Intel Xeon).", "pydefect, finite-size charge corrections, 22 runs: 2 to 5 s each on 4 vCPUs, summing to 56 s.", "Its runs, timed or not, include those on the perfect crystal, and the semilocal search for the defect's structures."]}}